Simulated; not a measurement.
{"material": "amorphous SiO₂/largely crystalline HfO₂ with an oxide layer of 75% Ti and 25% Li", "family": "dipole layers between amorphous silica and largely crystalline hafnia", "design": {"dopant": "Li", "codopant": "Ti", "share": 75}, "added_cations_1e14_per_cm2": {"Li": 1.81, "Ti": 5.44}, "method": "Learned potentials made this structure. NEP89 quenched the two films, and PET-MAD relaxed them, and then, with every mass set to 25 u, melted the middle of the stack at 5000 K, held it at 3200 K for 4.5 ps, cooled it to 1400 K in 9 ps and then to 100 K, and relaxed it. r²SCAN in our DFT code at 500 eV (PAW, Γ point, dipole correction) then relaxed it for up to 12 steps, towards 0.12 eV/Å. Atoms tagged 0 stayed where the potentials put them, and those tagged 2 moved as one body. The undoped stacks' and crystalline oxides' values were calculated beforehand in our DFT code, with the same PAW files. A threshold shift is the vacuum step of a blank, which is the same stack with a layer of HfO₂, less this stack's.", "check_against_measurements": {"summary": "This method missed its check against measured shifts twice. At first, against the stack with no layer, only three of La, Al, Y, Mg and Sc had the right sign, where four were asked. The blank was brought in after that, and Ti, Ta, Sr and three lanthanides were tried, the last with Y standing in for them in the melt. Differences between layers were then 0.32 V off (root mean square), where 0.25 was allowed and predicting no change gives 0.44. Against the blank, ten of the 11 shifts were too negative, and two of the three measured as positive weren't reproduced. The most negative shift was about twice the largest reported for it, and for the four new elements with negative measured shifts, differences were no better than predicting none. So the check supports a large change's direction, and not its size. Most measured doses are unknown, and two values are inferred from abstracts. The other elements, and the gap, thickness and energy, are unchecked.", "properties": {"threshold shift": {"bar": "missed, with differences between layers 0.32 V off, where 0.25 was allowed and predicting no change gives 0.44, and two of three measured positive shifts not reproduced", "least_change_taken_as_resolved": "0.75 V"}}}, "limits": "There is no silicon channel, gate metal or fixed charge, and the layer was put at the interface by hand. The potentials have no explicit long-range electrostatics. PET-MAD's energies favour large dipoles more than r²SCAN's do, so it probably exaggerates differences between layers. The slab's free faces can set its gap. The melt's height is fixed by an assumed volume for each oxide, which the added thickness mostly repeats.", "zero_of_the_shifts": "The blank only adds HfO₂ to HfO₂, which should shift nothing, yet its vacuum step lies 0.26 ± 0.05 V from that of the stack with no layer, for an unknown cause. So the zero of these shifts is unsure by about that much, and those from the blank were mostly more negative than the measured ones.", "cells": 128, "threshold_shift_V": {"mean": -0.454, "standard_error": 0.077}, "added_thickness_angstrom": {"mean": 2.073, "standard_error": 0.025}, "slab_gap_r2SCAN_plus_HSE06_opening_eV": {"mean": 4.194, "standard_error": 0.06}, "energy_per_cation_from_crystalline_oxide_eV": {"mean": -0.044, "standard_error": 0.029}, "single_cells_shifts_V": [0.19, -1.55, -0.89, -0.15, -1.12, 0.98, -0.14, -0.24, -0.42, -1.44, 0.5, -0.26, -0.34, -0.59, 0.73, 0.64, -0.63, -1.61, 0.9, -0.22, -0.42, -0.2, -0.78, 0.1, -0.28, -0.46, -1.61, -0.33, 0.5, -0.96, 0.17, -0.69, -0.5, -0.09, 0.03, -3.47, -0.8, -0.29, -0.34, -0.13, 0.29, -0.15, -1.29, -0.74, -0.74, 0.45, 0.28, -0.09, 0.0, -1.16, 0.25, -1.65, 0.02, -0.04, -0.32, 0.16, 0.47, -0.12, -0.31, 0.19, -0.2, -2.3, -0.01, -0.88, -0.97, -0.2, -1.15, -0.14, -1.22, 0.51, -1.08, 0.11, 2.4, 0.32, -1.62, -1.29, -1.88, -0.63, -1.27, -0.67, -0.98, 0.36, -0.75, -2.44, -2.02, -1.16, -1.19, 0.34, -1.39, -0.15, -1.83, -1.78, 1.72, -0.32, -1.02, -1.35, -1.48, -0.73, -1.24, -0.59, 0.05, -0.48, -1.92, -2.26, 0.74, 0.18, -0.85, -0.26, -0.14, 0.02, 0.55, 0.33, -0.75, -0.37, -0.16, -1.27, -0.98, 0.13, -0.19, 0.41, 1.77, -0.21, 0.14, -1.22, -1.26, 0.35, 0.35, 0.08], "report": "Means over 128 cells, each ± its standard error. Learned potentials melted, quenched and relaxed them, and r²SCAN relaxed their middles further.\nThreshold shift from the blank: −0.45 ± 0.08 V. Single cells scatter by 0.87 V, with quartiles of −1.04, −0.31 and +0.11 V.\nThat is a dipole of −0.17 ± 0.03 D for each added cation, counted positive where the hafnia's side is positive.\nFrom the stack with no layer, the shift would be −0.19 ± 0.08 V. The check against measurements didn't settle which zero is better.\nFormal ionic charges on the same atoms, with no electronic screening, would give −1.07 ± 0.34 V from the blank.\nIn 4 of the cells, HSE06 at fixed atoms moves the shift by −0.05 ± 0.02 V. That isn't included.\nNo measured shift was compared for Li.\nMeasured with Ti alone, in other stacks: about +0.25 V for 1 nm of its oxide (Maeng et al., Applied Physics Letters 96, 082905, 2010).\nLi: effective coordination number 3.2, with Li–O bonds of 1.98 Å. Of its oxygens, 50% also bind Si and 49% Hf. Its depths have a standard deviation of 2.7 Å.\nTi: effective coordination number 4.3, with Ti–O bonds of 1.87 Å. Of its oxygens, 35% also bind Si and 58% Hf. Its depths have a standard deviation of 1.8 Å.\nAgainst the stack with no layer, Si–O–Si bridges change by −2.0 ± 0.2 a cell, and oxygens on just one Si by +4.1 ± 0.4. Against the blank, whose HfO₂ itself opens about two bridges, they change by +0.0 ± 0.2 and +0.0 ± 0.4.\nThickness added to the stack with no layer: +2.07 ± 0.02 Å. The melt was held 2.00 Å taller, by an assumed 27.5 Å³ for each added cation with its oxygen, so this thickness mostly repeats an input.\nGap of the whole slab: 4.19 ± 0.06 eV, against 5.09 in the blank. It is r²SCAN's mean of 2.93 eV, plus the 1.27 eV that HSE06 adds in 4 of the cells.\nIn r²SCAN the highest filled state lies 94% on O, with 47% in the two unmelted outer layers. In r²SCAN the lowest empty state lies 76% on Ti, 21% on O, with 1% in the two unmelted outer layers. A state's shares are as our DFT code divides it among the atoms, and another division would give other shares.\nEnergy to take in a cation from Li₂O (space group 225, relaxed in r²SCAN in VASP) and TiO₂ (space group 136, relaxed in r²SCAN in VASP): −0.04 ± 0.03 eV. It includes what the fast quench leaves in the glass.\nr²SCAN's root mean square force on the melted atoms was 0.19 eV/Å before it relaxed them. The largest force left in a cell has a median of 0.10 eV/Å, and is at most 1.57.", "run_times": ["melt and quench of 2 cells with the learned potential PET-MAD, 64 runs (165 atoms): 2,270 to 5,485 s each on 4 vCPUs (AMD EPYC, Intel Xeon).", "r²SCAN relaxation in our DFT code, 128 runs (165 atoms): 124 to 843 s each on 16 vCPUs (AMD EPYC, Intel Xeon).", "HSE06 single point in our DFT code, 4 runs (165 atoms): 485 to 1,230 s each on 16 vCPUs (AMD EPYC, Intel Xeon)."]}